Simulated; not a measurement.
{"formula": "Na3CeY2Se6", "space_group": "C2/m", "property": "band gap", "method": {"name": "HSE06, without phonons or spin–orbit coupling", "program": "dft", "known_error": "We have no test on such magnets, and in our tests on 44 magnetic insulators of 3d metals HSE06 missed the measured gap by 0.7 eV on average."}, "notes": ["The least direct gap is taken within one spin.", "Coordinates of k are in the reciprocal axes of the conventional cell.", "The remaining notes are on the crystal's structure and ground state.", "r²SCAN leaves the 4f electron of trivalent Ce at the Fermi level, which can make an insulator a metal. A partly filled 4f shell has several states in r²SCAN, and a calculation can end in one that is up to 0.1 eV per atom above the lowest.", "r²SCAN+rVV10 can choose the wrong magnetic order, or give one to a crystal that really has none."], "caution": "The crystal's structure or ground state is in some doubt; see the notes after the results.", "structure": {"cell": {"a": 7.232, "b": 12.529, "c": 7.274, "beta": 109.39}, "sites": [["Na", "2a", 0, 0, 0], ["Na", "4g", 0, 0.3347, 0], ["Ce", "2d", 0, 0.5, 0.5], ["Y", "4h", 0, 0.1669, 0.5], ["Se", "4i", 0.2361, 0, 0.7358], ["Se", "8j", 0.2498, 0.3288, 0.7353]], "relaxed_in": "r²SCAN+rVV10", "starting_structure": "a calculated one from the Alexandria database"}, "values": {"band_gap_eV": 2.74, "gap_type": "between opposite spins", "valence_top_at": "Γ", "conduction_bottom_at": "zone-boundary point k = (0, 1, 0)", "least_direct_gap_eV": 3.0, "least_direct_gap_at": "zone-boundary point k = (0, 1, 0)"}, "ground_state": {"method": "r²SCAN+rVV10", "program": "dft", "energy_above_hull_meV_per_atom": 4, "band_gap_eV": 0.84, "magnetic_order": "ferromagnetic", "kind_of_order_is_decided_in_this_method": false}, "notes_on_the_results": {"notes": ["The valence top is in the minority spin, and the conduction bottom in the other.", "The remaining notes are on the crystal's structure and ground state.", "The magnetic order is undecided, since the lowest states are too close to rank with confidence. The spins lie 7.2 Å or more apart and hardly couple, so they would be paramagnetic at all but the lowest temperatures."]}, "run_times": {"this_property": ["HSE06 single point with band energies (12 atoms, 3×3×3 k-mesh, bands at 8 k-points, spin-polarised): 2.3 min on 16 vCPUs (AMD EPYC)."]}}